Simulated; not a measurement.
{"formula": "Sr3TiO5", "space_group": "I4/mcm", "property": "Seebeck coefficient against doping and temperature", "of": {"carriers": "holes"}, "method": {"name": "Boltzmann equation at a constant relaxation time, on r²SCAN's bands with spin–orbit coupling", "program": "The DFT code and BoltzTraP2 26.3.1", "known_error": "In our only tests with gaps over 1 eV in r²SCAN, on three oxides and TiCoSb, whose gaps reach 2.2 eV, it fell short of all 14 measured coefficients, typically by a third."}, "notes": ["BoltzTraP2 interpolated the bands from 338 k-points that symmetry leaves distinct, and misses further points near the edges by about 2 meV.", "Each mass is that of one parabolic band with as many holes and the same conductivity or Seebeck coefficient.", "The values without an axis are for grains of all orientations side by side.", "While one sign of carrier conducts, the coefficient depends on how the relaxation time changes with energy, and not on its length. The second set of values has scattering in proportion to the density of states, which in doped crystals missed measurements by more, nearly always falling short, and sometimes had the wrong sign.", "Doping only moves the Fermi level in the static crystal's bands, which is crude at 10²¹ per cm³. Phonon drag and polarons are left out, and whether the crystal can be so doped or so heated isn't calculated.", "The remaining notes are on the crystal's structure and ground state.", "In a wide-gap oxide of Ti, V, Nb, Ta, Mo or W, the gap in r²SCAN is typically 0 to 15% below the measured edge of absorption, by our tests."], "caution": "Some of these results are doubtful; see the notes after them.", "structure": {"cell": {"a": 6.897, "c": 11.448}, "sites": [["Sr", "4a", 0, 0, 0.25], ["Sr", "8h", 0.1791, 0.6791, 0], ["Ti", "4b", 0, 0.5, 0.25], ["O", "4c", 0, 0, 0], ["O", "16l", 0.1453, 0.6453, 0.3474]], "relaxed_in": "r²SCAN", "starting_structure": "a calculated one from the Alexandria database"}, "values": {"net_doping_per_cm3": [1e+18, 1e+19, 1e+20, 1e+21], "seebeck_coefficient_microvolt_per_K": {"300 K": [769, 570, 372, 174], "600 K": [818, 620, 421, 222], "900 K": [844, 646, 448, 248]}, "seebeck_coefficient_with_scattering_by_density_of_states_microvolt_per_K": {"300 K": [762, 563, 366, 174], "600 K": [820, 621, 423, 224], "900 K": [845, 646, 448, 248]}, "seebeck_coefficient_by_axis_microvolt_per_K": {"a": {"300 K": [770, 572, 374, 176], "600 K": [817, 618, 420, 220], "900 K": [839, 640, 442, 241]}, "c": {"300 K": [735, 537, 338, 138], "600 K": [843, 646, 448, 263], "900 K": [928, 730, 532, 340]}}, "conductivity_over_relaxation_time_1e18_per_ohm_m_s": {"300 K": [0.015, 0.15, 1.5, 15], "600 K": [0.014, 0.14, 1.4, 13], "900 K": [0.012, 0.12, 1.2, 12]}, "conductivity_over_relaxation_time_by_axis_1e18_per_ohm_m_s": {"a": {"300 K": [0.021, 0.21, 2.1, 21], "600 K": [0.019, 0.19, 1.9, 19], "900 K": [0.017, 0.17, 1.7, 17]}, "c": {"300 K": [0.0024, 0.024, 0.24, 2.1], "600 K": [0.002, 0.02, 0.2, 1.9], "900 K": [0.0023, 0.023, 0.23, 2.4]}}, "fermi_level_below_the_valence_band_top_eV": {"300 K": [-0.18, -0.12, -0.06, 0.01], "600 K": [-0.39, -0.27, -0.15, -0.02], "900 K": [-0.62, -0.45, -0.27, -0.08]}, "conductivity_mass_in_electron_masses": {"300 K": [1.9, 1.9, 1.9, 1.9], "600 K": [2.1, 2.1, 2.1, 2.1], "900 K": [2.3, 2.3, 2.3, 2.4]}, "seebeck_mass_in_electron_masses": {"300 K": [8.4, 8.4, 8.3, 7.6], "600 K": [6.2, 6.2, 6.1, 5.8], "900 K": [5.1, 5.1, 5.0, 4.8]}, "highest_power_factor_over_relaxation_time_1e10_W_per_m_K2_s": {"300 K": 44, "600 K": 65, "900 K": 74}, "doping_at_that_power_factor_per_cm3": {"300 K": 1e+21, "600 K": 1e+21, "900 K": 1e+21}, "seebeck_coefficient_at_that_power_factor_microvolt_per_K": {"300 K": 177, "600 K": 222, "900 K": 248}, "gap_of_these_bands_eV": 3.47}, "ground_state": {"method": "r²SCAN", "program": "dft", "energy_above_hull_meV_per_atom": 64, "magnetic_order": "none"}, "notes_on_the_results": {"notes": ["The bands have a gap of 3.47 eV, against a gap of 3.47 eV without spin–orbit coupling.", "Within 0.3 eV of their top, the valence bands have maxima at the zone-boundary point k = (0, 0, 1) (one valley, shared by 2 bands), at the zone-boundary point k = (0, 0, 1) (one valley, 0.14 eV lower), at Γ (one valley, 0.25 eV lower) and at a point near k = (0.47, 0.25, 0) (4 valleys, 0.28 eV lower). Here k is in the reciprocal axes of the conventional cell. Valleys with a barrier of under 15 meV between them count as one.", "The highest power factor is sought among the dopings of 10¹⁷ to 10²¹ per cm³ that give the coefficient the carriers' own sign, and leave the Fermi level within 0.5 eV of the gap. At 600 and 900 K it is still rising at one of those limits."]}, "run_times": {"this_property": ["r²SCAN+SOC single point with band energies, 3 runs (18 atoms, 32 k-points): from 18 s (bands at 22 k-points) to 91 s (bands at 224 k-points) on 16 vCPUs (AMD EPYC), summing to 2.8 min.", "BoltzTraP2, band interpolation and Boltzmann transport (18 atoms, 15 bands, 338 irreducible k-points): 7 s on 4 vCPUs (AMD EPYC).", "BoltzTraP2, band interpolation and search for valleys (18 atoms, 15 bands, 338 irreducible k-points): 4 s on 4 vCPUs (AMD EPYC).", "Together these used 45 vCPU-minutes."]}}